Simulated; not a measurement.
{"title": "A matched pair for the selective deposition of HfO₂: HfCl₄, with aniline as the inhibitor, on oxidised Co and on SiO₂", "precursor": "HfCl₄ [hafnium tetrachloride]", "inhibitor": "aniline", "co-reactant": "H₂O [water]", "series": ["Selective deposition: HfCl₄ [hafnium tetrachloride], after aniline, on two surfaces. The first is each member in turn, and the second is amorphous SiO₂ with 4.1 OH per nm²", "Selective deposition: HfCl₄ [hafnium tetrachloride], after each inhibitor, on two surfaces. The first is wurtzite CoO(0001) with 5.7 bridging OH per nm² (a model of cobalt's native oxide), and the second is amorphous SiO₂ with 4.1 OH per nm²"], "method": "Plane-wave PAW DFT, on periodic slabs. Learned potentials quenched any glass and proposed the poses and paths, and r²SCAN+rVV10 refined the lowest, so it gives the structures, bond lengths and charges. The other functionals' energies are single points on those structures, with hybrids only where the slab has a gap. A lower pose or path may exist, and only a few sorts of first reaction were searched. On a layer those were up to three sorts at what is left of the surface, and one attack on the inhibitor.", "known_errors": "Such calculations failed our test of whether they predict a measured selectivity. A kinetic rule, which we fixed beforehand, turned their energies into a call of growth on one surface, on the other, or with no selectivity. It was right for 22 of 50 published cases (44%), where always saying “no selectivity” is right for 25. Of the 25 selective cases it got 6 and had 3 backwards, and it called 9 of the other 25 selective. Where all the functionals agreed it was right for 19 of 38. On 24 further cases it got 11, as does that same guess. This tests the slabs, the energies and that rule together, and says nothing of any one energy's accuracy. The simpler comparisons of rates that are given here weren't tested themselves, and neither they nor the methods' agreement should be read as a forecast of whether or where a film grows. Each surface is one small, ideal patch, which is taken to stay as it is. A rate is that of the most reactive site that was found, however scarce, so a face with few such sites can seem as reactive as one with many. Steps, grain boundaries, dirt, later reactions, the precursor's decomposition in the gas and the growth of nuclei are left out, so a ratio of first steps' rates isn't a film's selectivity. This method's transition states missed our check against measurements: r²SCAN+rVV10 put 18 of 19, mostly of small molecules on silicon and metals, lower against the gas than experiments do, and was off by 0.38 eV on average (76% of their mean size, or 3.7 decades in a rate at 250 °C), and rev-vdW-DF2 by 0.30 eV (59%). A second check judged r²SCAN+rVV10's mean errors by pass marks that we fixed beforehand. Its measurements are mostly of small molecules, and its desorptions mostly of weakly bound ones, near 200 K. The 55 free-energy barriers to desorption from metals were 22% off, mostly too high, which passes, but is no better than guessing one value for all (rev-vdW-DF2 was 30% off, mostly too low, and misses). Without Au and Ag r²SCAN+rVV10's error is 32%, which would miss. The 31 on bare oxides and graphite were 18% off, which passes (rev-vdW-DF2 was 29% off, and misses). The 20 prefactors of desorption were 1.5 decades off, mostly too high, which only just passes, but is no better than guessing one value for all. The 16 free-energy barriers to a first reaction on metals were 26% off, mostly too low, which misses (rev-vdW-DF2 was 26% off, mostly too low, and misses). The 14 free-energy barriers to a layer's decomposition on metals were 51% off, mostly too high, which misses, and is no better than guessing one value for all (rev-vdW-DF2 was 50% off, and misses). The worst was four times too high, in a perfect layer that left its fragments no free site, and 3 more layers gave no value. The 10 chances that a precursor reacts at a collision were 4.2 decades off, too high in 8, which misses, and is no better than guessing one value for all (rev-vdW-DF2 was 4.0 decades off, too high in 8, and misses). About half of those references are our estimates from the dose that saturates a face, whereas the calculation is for its best site. The 12 chances that H₂ or CH₄ reacts at a collision with a metal were 1.6 decades off, too high in 12, which passes (rev-vdW-DF2 was 1.0 decades off, too high in 10, and passes). The 43 full layers' densities were 27% off, which misses. On metals the outcome was right for 42 of 43 molecules that react on heating, and 18 of 27 that leave whole, which misses. Another 5 of its slowest cases hadn't ended. No rate was checked for a precursor of Mo, Ru or Hf, on a native oxide, or for any precursor on a layer. On the cobalt oxide, rev-vdW-DF2 and optB88-vdW nearly close the slab's gap (to 0.1 and 0.2 eV, against 0.9 in r²SCAN+rVV10 and 2.6 in HSE06-D3(BJ)), so their values there deserve less trust. For two layers' loss by heat they put the products 0.4 to 1.1 eV (18 to 36%) below r²SCAN+rVV10's, where HSE06-D3(BJ) put them 0.3 eV above. The SiO₂ slab isn't in its lowest form. The values here count from the slab as it was prepared, unless they say otherwise.", "definitions": "Energies are electronic ones, in eV, with no zero-point term. A binding energy, a top and a reaction energy count from the surface and the molecule apart, and are negative where they lie lower. A reaction's top is its highest saddle, or what stands in for one, and its products may lie higher still. Its barrier is that top above the whole molecule's bound state, as it's given. No barrier was searched between that state and the gas or a path's start, so the desorption barrier is taken as the binding's size. A reaction's values are those of the site where its path was followed, and its product may lie lower at another. A table of the fastest reaction's rates takes each method's own fastest at each temperature. But on a layer each reaction's way in from the gas was followed too, and gives the top where it's the harder step. A layer's loss counts from the intact layer, with any co-reactant apart. It's that of one of the better-held molecules, so a weaker one may go sooner, and the last ones later. A method that has no value for it is given r²SCAN+rVV10's in the fates. Those and the uptakes are a freshly dosed layer's, before any co-reactant. A star marks what is bound to the surface, and ·H a molecule or ligand that has taken up a hydrogen.", "rates": {"about": "Rates are by transition-state theory, from each named method's energies on r²SCAN+rVV10's structures, with a value for each temperature. The spread is the range of the methods' logarithms. rev-vdW-DF2 and optB88-vdW are close kin, so their agreement shows little. Gases are ideal, with their translation, rigid rotation, symmetry number and spin. Calculated vibrations are r²SCAN+rVV10's harmonic ones, of the whole molecule and of the surface's light atoms that it engages. A small imaginary one counts as real, and any under 50 cm⁻¹ is raised to that. Vibrations from the clean face are r²SCAN+rVV10's harmonic ones for the same sort of state without the inhibitor, so they leave out any entropy that crowding takes. Estimated vibrations come from a rule of ours, which turns a gas's rigid motions into soft vibrations and is fitted to calculated ones, so their prefactors are only typical ones. On 919 calculated states, most of them outside that fit, it misses the free energy's thermal part by 12% on average (about 13-fold in a rate at 280 °C), and by far more with bulky ligands, so it's shifted to match a like calculated state where there is one. Every site is taken to cover 0.2 nm², to match the calculated one, to ignore its neighbours and to trap each molecule that strikes it while it's empty. Desorption follows from that by detailed balance. “At once” marks a constant over kT/h, about 10¹³ s⁻¹, where this theory fails and no spread is given. A reaction's rate is how fast an unreacted site is converted for good, if that were its only reaction. A product can fall back until its by-product leaves, or until a further step uses it up, which is assumed to take a second. Only the time that a site spends unreacted is counted, unless a reaction's note says otherwise, so a rate can exceed that step's. A layer's group that leaves as a molecule counts as lost only once it's in the gas. The rate includes the wait for a molecule, so it can't exceed the collisions, and methods that all reach that limit may still differ on the barrier. Tunnelling, other conformers and a weakly bound molecule's free gliding are left out, so the spread isn't the whole error. These are single steps on an ideal face, and not rates of growth.", "celsius": [150, 250, 350], "pressures_Pa": {"precursor": 10, "inhibitor": 100, "co-reactant": 100}}, "surfaces": {"oxidised Co": {"is": "wurtzite CoO(0001) with 5.7 bridging OH per nm² (a model of cobalt's native oxide)", "note": "A real native oxide is disordered, has the metal beneath it, and is closer to Co(OH)₂ and rock-salt CoO, whose Co has six bonds. Wurtzite stands in for those because a rock-salt slab had several orbital states within about 0.1 eV, between which repeated runs differed. No Hubbard U is applied to Co.", "slab's_band_edges_from_the_vacuum_eV": {"r²SCAN+rVV10": {"highest_filled": -4.19, "lowest_empty": -3.25}, "HSE06-D3(BJ)": {"highest_filled": -5.26, "lowest_empty": -2.65}}}, "SiO₂": {"is": "amorphous SiO₂ with 4.1 OH per nm²", "note": "This is one patch of 1.5 nm² of one glass, whose sites differ from each other and from other patches'. It has strained small rings, and hollows about 5 Å deep.", "slab's_band_edges_from_the_vacuum_eV": {"r²SCAN+rVV10": {"highest_filled": -8.15, "lowest_empty": -1.93}, "HSE06-D3(BJ)": {"highest_filled": -9.09, "lowest_empty": -1.75}}}}, "precursor_on_the_clean_surfaces": {"SiO₂": {"cell": "1.45 nm², 101 atoms before the gas, 1×1 k-points and 540 eV", "whole_molecule": {"held_by": "2 bonds between its Hf and the face's O and 2 hydrogen bonds between its Cl and the face's H", "shortest_distances_Å": {"its Hf to the face's O": 2.32, "its Cl to the face's H": 2.36}, "its_most_stretched_bond": "Hf–Cl, by 6%", "bader_charge_of_the_bound_molecule_e": -0.04, "binding_energy_eV": {"r²SCAN+rVV10": -1.32, "rev-vdW-DF2": -1.03, "optB88-vdW": -1.28, "HSE06-D3(BJ)": -1.36, "ωB97M-V": -1.44, "spread": "0.41 eV (31%)"}, "vibrations": "calculated", "desorption": {"log10_prefactor_per_second_at_250_C": 17.4, "log10_rate_constant_per_second": {"r²SCAN+rVV10": [3.0, 5.7, 7.6], "rev-vdW-DF2": [6.4, 8.5, 9.9], "optB88-vdW": [3.5, 6.2, 8.0], "HSE06-D3(BJ)": [2.5, 5.4, 7.3], "ωB97M-V": [1.6, 4.6, 6.7], "spread": [4.8, 3.9, 3.2]}}}, "fastest_reaction_by_r²SCAN+rVV10_at_250_C": {"equation": "O–H* + HfCl₄ → O–HfCl₃* + HCl", "sort": "exchange of its Cl with the face's O–H", "lengths_at_its_top_Å": {"O–H, parting": 1.39, "H–Cl, forming": 1.43, "Hf–O, forming": 2.1}, "reaction_energy_with_the_by_product_in_the_gas_eV": {"r²SCAN+rVV10": -0.56, "rev-vdW-DF2": -0.43, "optB88-vdW": -0.59, "HSE06-D3(BJ)": -0.66, "ωB97M-V": -0.67, "spread": "0.24 eV (43%)"}, "desorption_barrier_of_the_by_product_eV": {"r²SCAN+rVV10": 0.5, "rev-vdW-DF2": 0.4, "optB88-vdW": 0.49, "HSE06-D3(BJ)": 0.43, "ωB97M-V": 0.49, "spread": "0.10 eV (20%)"}, "vibrations": "calculated", "log10_prefactor_per_second_at_250_C": 12.5}}}, "inhibitor_on_the_clean_surfaces": {"oxidised Co": {"cell": "1.40 nm², 120 atoms before the gas, 1×1 k-points and 540 eV", "doubts": ["Some of these results are doubtful; see the notes after them."], "whole_molecule": {"held_by": "1 bond between its N and the face's Co and 2 hydrogen bonds between its H and the face's O", "shortest_distances_Å": {"its N to the face's Co": 2.07, "its H to the face's O": 1.69}, "its_most_stretched_bond": "N–H, by 4%", "bader_charge_of_the_bound_molecule_e": 0.07, "binding_energy_eV": {"r²SCAN+rVV10": -1.47, "rev-vdW-DF2": -1.43, "optB88-vdW": -1.58, "HSE06-D3(BJ)": -1.49, "spread": "0.15 eV (10%)"}, "vibrations": "calculated", "desorption": {"log10_prefactor_per_second_at_250_C": 18.0, "log10_rate_constant_per_second": {"r²SCAN+rVV10": [1.6, 4.8, 6.9], "rev-vdW-DF2": [2.1, 5.2, 7.2], "optB88-vdW": [0.3, 3.7, 6.0], "HSE06-D3(BJ)": [1.4, 4.6, 6.7], "spread": [1.8, 1.5, 1.2]}}}, "fastest_reaction_by_r²SCAN+rVV10_at_250_C": {"equation": "OH* + aniline → NHPh* + H₂O", "sort": "condensation of its N–H with the face's O–H group", "lengths_at_its_top_Å": {"N–H, parting": 1.44, "H–O, forming": 1.11, "Co–N, forming": 2.0}, "desorption_barrier_of_the_by_product_eV": {"r²SCAN+rVV10": 0.88, "rev-vdW-DF2": 0.74, "optB88-vdW": 0.77, "HSE06-D3(BJ)": 0.95, "spread": "0.21 eV (24%)"}, "vibrations": "calculated", "log10_prefactor_per_second_at_250_C": 12.7}, "other_reactions": [{"equation": "aniline → NHPh* + H*, by N–H scission", "r²SCAN+rVV10": {"reaction_energy_eV": -0.96}, "notes_on_the_results": {"doubts": ["At 250 °C its product mostly falls back.", "A path with a saddle 0.27 eV lower was passed over, for its poorer product or its other stages."]}}], "notes_on_the_results": {"doubts": ["The face has rearranged under the bound molecule, in that 1 of its Co–O bonds parted. The binding includes that, and no barrier to it was searched for."]}}, "SiO₂": {"cell": "1.45 nm², 101 atoms before the gas, 1×1 k-points and 540 eV", "whole_molecule": {"held_by": "1 hydrogen bond between its N and the face's H", "shortest_distances_Å": {"its N to the face's H": 1.73}, "bader_charge_of_the_bound_molecule_e": 0.11, "binding_energy_eV": {"r²SCAN+rVV10": -1.13, "rev-vdW-DF2": -1.03, "optB88-vdW": -1.3, "HSE06-D3(BJ)": -1.16, "ωB97M-V": -1.17, "spread": "0.27 eV (24%)"}, "vibrations": "calculated", "desorption": {"log10_prefactor_per_second_at_250_C": 17.4, "log10_rate_constant_per_second": {"r²SCAN+rVV10": [5.1, 7.5, 9.0], "rev-vdW-DF2": [6.3, 8.5, 9.9], "optB88-vdW": [3.1, 5.8, 7.7], "HSE06-D3(BJ)": [4.7, 7.2, 8.8], "ωB97M-V": [4.7, 7.1, 8.7], "spread": [3.2, 2.7, 2.2]}}}, "fastest_reaction_by_r²SCAN+rVV10_at_250_C": {"equation": "OH* + aniline → NHPh* + H₂O", "doubts": ["Some of these results are doubtful; see the notes after them."], "sort": "condensation of its N–H with the face's O–H group", "lengths_at_its_top_Å": {"N–H, parting": 1.34, "O–H, parting": 1.34, "Si–N, forming": 1.85, "H–O, forming": 1.18}, "desorption_barrier_of_the_by_product_eV": {"r²SCAN+rVV10": 0.5, "rev-vdW-DF2": 0.38, "optB88-vdW": 0.46, "HSE06-D3(BJ)": 0.39, "ωB97M-V": 0.47, "spread": "0.12 eV (24%)"}, "vibrations": "calculated", "log10_prefactor_per_second_at_250_C": 11.8, "notes_on_the_results": {"doubts": ["An approximate top stands in for its transition state, so its rate is rough.", "Its top is a saddle that a separate search of ours found, and wasn't converged again here."]}}, "other_reactions": [{"equation": "aniline → NHPh* + H*, by N–H scission, opening one of the face's Si–O bonds", "r²SCAN+rVV10": {"reaction_energy_eV": -0.46}, "notes_on_the_results": {"doubts": ["At 250 °C its product mostly falls back."]}}]}}, "inhibitor_layers": {"oxidised Co": {"form": "a layer of C₆H₆N from aniline, held by N–Co bonds, in place of some of the face's OH (aniline + OH* → C₆H₆N* + H₂O)", "doubts": ["Some of these results are doubtful; see the notes after them."], "molecules_in_the_cell": 5, "molecules_per_nm2": 3.6, "height_Å": 4.3, "bonds_to_the_face": {"N–Co": {"for_each_molecule": 1.4, "mean_Å": 2.02}, "C–Co": {"for_each_molecule": 0.4, "mean_Å": 2.29}}, "share_of_the_face_hidden_from_above": 0.86, "widest_opening_from_above_Å": 2.7, "widest_opening_with_one_missing_Å": 2.8, "face's_protons_left_in_the_cell": {"O–H": 3}, "energy_of_adding_the_first_eV": {"r²SCAN+rVV10": -0.07, "rev-vdW-DF2": -0.12, "optB88-vdW": -0.2, "HSE06-D3(BJ)": -0.02, "spread": "0.18 eV"}, "loss_by_heat": {"equation": "C₆H₆N* + H* → aniline", "note": "In r²SCAN+rVV10 its top is crossed far faster than this, and the rate is set by the escape of what leaves.", "reaction_energy_with_the_by_product_adsorbed_eV": {"r²SCAN+rVV10": 0.59, "rev-vdW-DF2": 0.33, "optB88-vdW": 0.37, "HSE06-D3(BJ)": 0.74, "spread": "0.41 eV (69%)"}, "reaction_energy_with_the_by_product_in_the_gas_eV": {"r²SCAN+rVV10": 1.97, "rev-vdW-DF2": 1.27, "optB88-vdW": 1.61, "HSE06-D3(BJ)": 2.31, "spread": "1.04 eV (53%)"}, "vibrations": "calculated", "log10_rate_per_molecule_per_second": {"r²SCAN+rVV10": [-4.8, -0.4, 2.5], "rev-vdW-DF2": [3.5, 6.0, 7.3], "optB88-vdW": [-0.5, 3.0, 5.4], "HSE06-D3(BJ)": [-8.9, -3.7, -0.3], "spread": [12.4, 9.7, 7.6]}, "notes_on_the_results": {"doubts": ["A path with a saddle 0.17 eV lower was passed over, for its poorer product or its other stages."]}}, "loss_by_H₂O": {"equation": "C₆H₆N* + H₂O → aniline + OH*", "doubts": ["Some of these results are doubtful; see the notes after them."], "reaction_energy_with_the_by_product_in_the_gas_eV": {"r²SCAN+rVV10": 0.29, "rev-vdW-DF2": 0.37, "optB88-vdW": 0.5, "HSE06-D3(BJ)": 0.41, "spread": "0.21 eV (72%)"}, "the_same_with_the_product_settled_to_a_lower_form_which_the_rates_do_not_use_eV": {"r²SCAN+rVV10": -0.1, "rev-vdW-DF2": -0.02, "optB88-vdW": 0.13, "HSE06-D3(BJ)": -0.04, "spread": "0.23 eV (230%)"}, "vibrations": "calculated", "notes_on_the_results": {"doubts": ["This is of H₂O's binding. The face has rearranged under the bound molecule, in that 1 of its Co–O bonds parted. The binding includes that, and no barrier to it was searched for."]}}, "notes_on_the_results": {"doubts": ["The layer with a hole lies 0.4 eV above the best packing of as many molecules, and one of its face's atoms is 2.8 Å from its place on the clean face. So the hole may be more reactive than a site that was never filled."]}}, "SiO₂": {"form": "a layer of C₆H₆N from aniline, held by N–Si bonds, in place of some of the face's OH (aniline + OH* → C₆H₆N* + H₂O)", "molecules_in_the_cell": 5, "molecules_per_nm2": 3.4, "height_Å": 3.9, "bonds_to_the_face": {"N–Si": {"mean_Å": 1.7}}, "hydrogen_bonds": {"the face's O–H to its N": {"for_each_molecule": 0.2, "mean_Å": 1.78}, "its N–H to the face's O": {"for_each_molecule": 0.2, "mean_Å": 2.17}}, "share_of_the_face_hidden_from_above": 0.81, "widest_opening_from_above_Å": 3.2, "widest_opening_with_one_missing_Å": 4.3, "energy_of_adding_the_first_eV": {"r²SCAN+rVV10": 0.11, "rev-vdW-DF2": 0.12, "optB88-vdW": -0.07, "HSE06-D3(BJ)": -0.05, "ωB97M-V": 0.0, "spread": "0.19 eV (173%)"}, "notes_on_the_results": {"doubts": ["By r²SCAN+rVV10 this form wouldn't be taken up in 100 s at 100 Pa and then stay for a second, between 100 and 300 °C, so the layer may not form.", "At 200 °C, with the inhibitor at 100 Pa and what it gives off at 0.1 Pa, this layer's free energy is about 0.4 eV a cell above that of a layer of 1 molecule, by r²SCAN+rVV10 and a lone molecule's thermal terms. So it would fill only with more of the inhibitor, or less of that gas."]}}}, "precursor_on_a_full_layer": {"oxidised Co": {"note": "These take the layer as given, though r²SCAN+rVV10 doesn't show it to stay at 350 °C.", "cell": "1.40 nm², with 175 atoms in the slab and its layer, 1×1 k-points and a cutoff of 540 eV", "doubts": ["Some of these results are doubtful; see the notes after them."], "whole_molecule": {"held_by": "bonding of its Hf to the face's O, bonding of its Cl to the face's Co and hydrogen bonding of its Cl to an inhibitor's H", "shortest_distances_Å": {"its Cl to the face's Co": 2.27, "its Hf to the face's O": 2.1}, "height_of_its_Hf_above_the_undisturbed_layer's_highest_heavy_atom_Å": -2.2, "bader_charge_of_the_bound_molecule_e": -0.13, "binding_energy_eV": {"r²SCAN+rVV10": -2.47, "rev-vdW-DF2": -2.31, "optB88-vdW": -2.56, "HSE06-D3(BJ)": -2.67, "spread": "0.36 eV (15%)"}, "vibrations": "estimated", "desorption": {"log10_prefactor_per_second_at_250_C": 17.9, "log10_rate_constant_per_second": {"r²SCAN+rVV10": [-10.9, -5.4, -1.7], "rev-vdW-DF2": [-8.9, -3.8, -0.3], "optB88-vdW": [-12.0, -6.3, -2.4], "HSE06-D3(BJ)": [-13.3, -7.3, -3.3], "spread": [4.4, 3.5, 3.0]}}}, "notes_on_the_results": {"doubts": ["Other bonds changed too, or an inhibitor was pushed up, and the energies include that."]}}, "SiO₂": "It wasn't calculated, since this layer isn't shown to stay at any of these temperatures, by any of the methods."}, "precursor_on_a_layer_with_one_molecule_missing": {"oxidised Co": {"note": "These take the layer as given, though r²SCAN+rVV10 doesn't show it to stay at 350 °C.", "cell": "1.40 nm², with 164 atoms in the slab and its layer, 1×1 k-points and a cutoff of 540 eV", "doubts": ["Some of these results are doubtful; see the notes after them."], "whole_molecule": {"held_by": "bonding of its Hf to the face's O and bonding of its Cl to the face's Co", "shortest_distances_Å": {"its Cl to the face's Co": 2.32, "its Hf to the face's O": 2.04}, "height_of_its_Hf_above_the_undisturbed_layer's_highest_heavy_atom_Å": -2.3, "bader_charge_of_the_bound_molecule_e": -0.17, "binding_energy_eV": {"r²SCAN+rVV10": -2.74, "rev-vdW-DF2": -2.37, "optB88-vdW": -2.64, "HSE06-D3(BJ)": -2.94, "spread": "0.57 eV (21%)"}, "vibrations": "estimated", "desorption": {"log10_prefactor_per_second_at_250_C": 17.9, "log10_rate_constant_per_second": {"r²SCAN+rVV10": [-14.1, -8.0, -3.8], "rev-vdW-DF2": [-9.7, -4.4, -0.8], "optB88-vdW": [-12.9, -7.0, -3.0], "HSE06-D3(BJ)": [-16.4, -9.9, -5.4], "spread": [6.7, 5.5, 4.6]}}}, "other_reactions": [{"equation": "HfCl₄ → HfCl₃* + Cl*", "doubts": ["Some of these results are doubtful; see the notes after them."], "r²SCAN+rVV10": {"reaction_energy_eV": -2.54}, "notes_on_the_results": {"doubts": ["At 250 °C its product mostly falls back.", "The search moved inhibitors by up to 2.0 Å across the face, and the energies include that. No barrier to those moves was calculated, so the layer may block more than this shows.", "Other bonds changed too, or an inhibitor was pushed up, and the energies include that."]}}, {"equation": "[C₆H₆N]* + HfCl₄ → Cl* + [C₆H₆N]HfCl₃*, where the inhibitor's group is in square brackets", "doubts": ["Some of these results are doubtful; see the notes after them."], "notes_on_the_results": {"doubts": ["It rises to its products, with no saddle.", "At 250 °C its product mostly falls back.", "Other bonds changed too, or an inhibitor was pushed up, and the energies include that."]}}], "notes_on_the_results": {"doubts": ["The search moved inhibitors by up to 2.1 Å across the face, and the energies include that. No barrier to those moves was calculated, so the layer may block more than this shows.", "Other bonds changed too, or an inhibitor was pushed up, and the energies include that."]}}, "SiO₂": "It wasn't calculated, since this layer isn't shown to stay at any of these temperatures, by any of the methods."}, "comparison": {"about": "These are calculated steps on ideal slabs, and no forecast of whether or where a film grows, even where the methods agree. A rule that we built on such steps called 22 of 50 published cases of selective deposition rightly (44%), where always saying “no selectivity” gets 25. What follows comes from the same states as the rates above. The precursor's uptake is how often an empty site gains it for at least a second. Where the bound molecule stays that long, every collision is assumed to count, less any that a calculated saddle before that state turns back. Otherwise it's the collisions times the chance of its likeliest reaction that leaves its central atom there. It has a range where a product can fall back or carry that atom off, or where the whole molecule, if it ignored its neighbours, would fill most sites but leaves within a second, as the further step that uses that state up takes a second or no time. Where r²SCAN+rVV10 has a by-product leave within that second, its calculated exit is the further step, and gives no range. By our own criterion the inhibitor stays where a lone molecule takes the layer's form within 100 s at 100 Pa, and then can't return to the gas within a second. A form that loses an H to a metal, or an acidic one to a bare metallic nitride's N or a metal's adsorbed O (whose hop to the metal is assumed), stays instead unless it's over 0.2 eV uphill in free energy, with that H adsorbed or gone as H₂ at 0.1 Pa, and always where we lack the H's energy. The layer is then taken to be complete, unless heat removes one of its molecules, or takes one over the top of a scission on a metal (other than a β hydrogen's), within a second, which may only thin it, and the precursor then has no rate. Nor has it where a form that wouldn't last crosses such a top, or loses one of two fragments other than H, sooner than it returns to the gas. Otherwise, where no form stays the surface is taken to be clean, though a few molecules may still break there, and where only another form does, whose layer wasn't calculated, the precursor has no rate. A layer is full by our own cut-off on what a further molecule gains, and a missing molecule's site is as it was before the inhibitor came. Further bonds, cross-links and reactions of a molecule's leftover ligands are left out, and only a few sorts of loss were searched. A form that has given off a by-product is assumed not to return, though on a hydroxylated oxide it might, by taking a neighbouring OH's proton.", "the_inhibitor's_fate": {"oxidised Co": {"r²SCAN+rVV10": ["stays", "stays", "thins or decomposes"], "rev-vdW-DF2": ["thins or decomposes", "thins or decomposes", "thins or decomposes"], "optB88-vdW": ["stays", "thins or decomposes", "thins or decomposes"], "HSE06-D3(BJ)": ["stays", "stays", "stays"]}, "SiO₂": {"r²SCAN+rVV10": ["reacts too slowly to stay", "reacts too slowly to stay", "reacts too slowly to stay"], "rev-vdW-DF2": ["reacts too slowly to stay", "reacts too slowly to stay", "reacts too slowly to stay"], "optB88-vdW": ["reacts too slowly to stay", "reacts too slowly to stay", "reacts too slowly to stay"], "HSE06-D3(BJ)": ["reacts too slowly to stay", "reacts too slowly to stay", "reacts too slowly to stay"], "ωB97M-V": ["reacts too slowly to stay", "reacts too slowly to stay", "reacts too slowly to stay"]}}, "log10_of_the_precursor's_uptake_on_oxidised Co_over_that_on_SiO₂": {"without the inhibitor": {"r²SCAN+rVV10": [0.0, 0.0, 0.0], "rev-vdW-DF2": [0.1, 0.4, 1.0], "optB88-vdW": [0.0, 0.0, 0.1], "HSE06-D3(BJ)": [0.0, 0.0, 0.0], "spread": [0.1, 0.4, 1.0]}}, "at_250_C": {"without the inhibitor": "By r²SCAN+rVV10, on oxidised Co the precursor binds by 3.0 eV and stays, and is assumed to be taken up at every collision, which is an upper limit, as any barrier on its way in is left out. On oxidised Co the face has to rearrange to reach its bound state. On SiO₂ the precursor is taken up by reacting (O–H* + HfCl₄ → O–HfCl₃* + HCl), at about 10^4 s⁻¹. Its calculated uptake is within tenfold on the two by all 4 methods. It's over 1 s⁻¹ on both by all 4 methods."}}, "run_times": {"about": "Measured hours of all the calculations that this pair draws on, most of which other records share. A card is a GPU.", "programs": ["dft", "dft", "PET-MAD-S 1.6.0", "PET-OMat-S 1.0.0", "simple-dftd3 1.7"], "r²SCAN+rVV10": {"core_hours": 1216.43, "card_hours": 3.35}, "rev-vdW-DF2": {"core_hours": 88.0}, "optB88-vdW": {"core_hours": 119.67}, "HSE06-D3(BJ)": {"core_hours": 435.06, "card_hours": 0.61}, "ωB97M-V": {"core_hours": 6.97, "card_hours": 0.2}, "searches, and other runs": {"core_hours": 603.07, "card_hours": 0.42}}}